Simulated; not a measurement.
{"formula": "Cr2Rh3Pt3", "space_group": "Pmmm", "property": "relaxed structure and formation energy", "method": {"name": "r²SCAN", "program": "dft", "known_error": "On magnetic metals in our tests, it missed measured formation enthalpies by 0.08 eV per atom and volumes by 2% on average. Its competing phases and elements may have used one too. Put on one zero, their energies agreed within 0.13 meV per atom in nine of ten, but about one magnetic run in fifty ended in another state."}, "notes": ["A learned potential took the relaxation's first steps, and DFT finished it. No distortion of lower symmetry was looked for, except any that an order of spins or orbitals brings, so the crystal may be unstable against one.", "The values with spin–orbit coupling rest on a further run, with no atom moved and the spins started along c. All the others leave it out.", "The hull is built from a list of measured and predicted phases of these elements, in the same method. Most of those were relaxed by a learned potential and then loosely by DFT, which in a few left the potential's cell as it was.", "In our tests the cohesive energies of 22 transition metals missed by 0.4 eV per atom on average, and a compound carries its elements' errors in proportion.", "The states at the Fermi level are averaged over about 0.1 eV.", "A label such as Rh1 counts that element's sites, in the structure's order.", "The formation energy is relative to antiferromagnetic bcc Cr, fcc Rh and fcc Pt.", "Our list of phases has no other structure of this formula, so none was compared.", "r²SCAN puts the magnetic metals Cr, Fe and Co too low in energy beside many of their compounds, so one that has been made can seem unstable, most of all where that element is among its competing phases. In our tests, the formation energies of CoSb, Co₂P, Zr₂Co, HfCo₂, FeGe, FeSi and Cr₃Si lay about 0.1 to 0.2 eV per atom above measured ones, but those of Pt's alloys with Cr or Fe (CrPt₃, FePt, FePt₃ and Fe₃Pt) lay about as far below.", "r²SCAN can give a metal moments that are too large, or that the real one lacks, and can choose the wrong order."], "values": {"formation_energy_eV_per_atom": -0.264, "energy_above_hull_meV_per_atom": 10, "cohesive_energy_eV_per_atom": 5.31, "band_gap_eV": 0.0, "states_at_fermi_level_per_eV_per_atom": 1.07, "unenhanced_sommerfeld_coefficient_mJ_per_K2_per_mol_of_atoms": 2.52, "density_g_per_cm3": 14.58, "volume_Å3_per_atom": 14.21, "magnetic_order": "antiferromagnetic", "kind_of_order_is_decided_in_this_method": true, "net_moment_μB_per_formula_unit": 0.0, "formation_energy_with_spin_orbit_eV_per_atom": -0.26, "band_gap_with_spin_orbit_eV": 0.0, "states_at_fermi_level_with_spin_orbit_per_eV_per_atom": 1.05, "dimensions_of_bonding": 3, "is_polar": false, "nearest_neighbours_Å": {"Cr–Rh": 2.69, "Rh–Pt": 2.7}, "neighbours": {"Cr": "6 Rh (2 at 2.69, 2 at 2.70 and 2 at 2.74 Å) and 6 Pt (4 at 2.72 and 2 at 2.74 Å) [cuboctahedron]", "Rh1": "4 Cr at 2.69 Å, 4 Pt at 2.70 Å and 4 Rh at 2.72 Å [cuboctahedron]", "Rh2": "8 Pt (4 at 2.72 and 4 at 2.73 Å) and 4 Cr at 2.74 Å [cuboctahedron]", "Rh3": "4 Cr at 2.70 Å, 4 Pt at 2.70 Å and 4 Rh at 2.72 Å [cuboctahedron]", "Pt1": "4 Rh at 2.72 Å, 4 Pt at 2.73 Å and 4 Cr at 2.74 Å [cuboctahedron]", "Pt2": "6 Rh (4 at 2.70 and 2 at 2.73 Å), 4 Cr at 2.72 Å and 2 Pt at 2.73 Å [cuboctahedron]"}, "shortest_distances_of_other_pairs_Å": {"Cr–Cr": 3.78}, "lowest_mixture_of_other_formulas": [{"formula": "CrPt2", "space_group": "I4/mmm", "share_of_atoms": 0.375, "formation_energy_eV_per_atom": -0.413, "structure_is_from": "our own calculations"}, {"formula": "Rh", "share_of_atoms": 0.375}, {"formula": "CrPt", "space_group": "P4/mmm", "share_of_atoms": 0.25, "formation_energy_eV_per_atom": -0.477, "structure_is_from": "the Materials Project"}], "energy_above_that_mixture_meV_per_atom": 10}, "structure": {"cell": {"a": 3.841, "b": 3.852, "c": 7.68}, "sites": [["Cr", "2q", 0, 0, 0.246], ["Rh", "1b", 0.5, 0, 0], ["Rh", "1d", 0.5, 0, 0.5], ["Rh", "1e", 0, 0.5, 0], ["Pt", "1g", 0, 0.5, 0.5], ["Pt", "2t", 0.5, 0.5, 0.2472]], "relaxed_in": "r²SCAN", "before_relaxation": {"source": "a calculated one from the Alexandria database", "space_group": "Pmmm", "cell": {"a": 3.857, "b": 3.864, "c": 7.706}, "sites": [["Cr", "2q", 0, 0, 0.2463], ["Rh", "1b", 0.5, 0, 0], ["Rh", "1d", 0.5, 0, 0.5], ["Rh", "1e", 0, 0.5, 0], ["Pt", "1g", 0, 0.5, 0.5], ["Pt", "2t", 0.5, 0.5, 0.2471]]}}, "notes_on_the_results": {"notes": ["The relaxed crystal is itself among the listed phases, one from Alexandria."]}, "run_times": {"relaxation_and_ground_state": ["The learned potential PET-OMat, first guess at the structure, which DFT may not use (8 atoms): 11 s on 4 vCPUs (AMD EPYC).", "r²SCAN single point, 2 runs (8 atoms, spin-polarised): 30 s (72 k-points) and 56 s (384 k-points, light settings) on 4 vCPUs (AMD EPYC).", "r²SCAN relaxation, 7 runs (spin-polarised): from 16 s (8 atoms, 320 k-points, 5 steps) to 50 s (16 atoms, 400 k-points, 4 steps) on 16 vCPUs (AMD EPYC), summing to 3.7 min.", "r²SCAN single point, 5 runs (8 atoms, 384 k-points, light settings): from 13 s to 30 s (spin-polarised) on 4 vCPUs (AMD EPYC), summing to 1.8 min.", "r²SCAN single point, 19 runs (spin-polarised): from 13 s (16 atoms, 192 k-points, light settings) to 37 s (32 atoms, 96 k-points, light settings) on 16 vCPUs (AMD EPYC), summing to 6.0 min.", "r²SCAN single point with band energies (16 atoms, 400 k-points, bands at 154 k-points, spin-polarised): 64 s on 16 vCPUs (AMD EPYC).", "r²SCAN single point with density of states (16 atoms, 108 k-points, 864-point k-mesh for the density of states, spin-polarised): 33 s on 16 vCPUs (AMD EPYC).", "r²SCAN+SOC single point with density of states (16 atoms, 108 k-points, 864-point k-mesh for the density of states): 7.8 min on 16 vCPUs (AMD EPYC).", "Together these used 5.3 vCPU-hours."]}}